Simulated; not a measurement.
{"formula": "ScMgNiRh", "space_group": "P4mm", "property": "plasma frequency and Fermi velocity", "method": {"name": "r²SCAN", "program": "The DFT code and BoltzTraP2 26.3.1", "known_error": "In our tests on 28 metals, its plasma frequencies missed the measured ones by 13% in the median and were mostly too high, most of all in the magnets Fe and FeSn, at 1.7 and 2.6 times the measured."}, "notes": ["BoltzTraP2 interpolated the bands from 752 irreducible k-points. The sums over the Fermi surface are at 300 K, without spin–orbit coupling. The plasma frequency is Drude's, unscreened. All electrons are taken to have one mean free path λ, which isn't calculated. Correlations that make electrons heavier are left out."], "values": {"plasma_frequency_eV": 3.33, "rms_fermi_velocity_1e5_m_per_s": 4.8, "resistivity_times_mean_free_path_1e-16_ohm_m2": 23.2, "lowest_plasma_frequency_eV": 2.65, "highest_plasma_frequency_eV": 4.38, "resistivity_times_mean_free_path_along_best_axis_1e-16_ohm_m2": 13.7, "resistivity_times_mean_free_path_along_worst_axis_1e-16_ohm_m2": 35.3}, "structure": {"cell": {"a": 3.161, "c": 6.076}, "sites": [["Sc", "1a", 0, 0, 0], ["Mg", "1a", 0, 0, 0.4948], ["Ni", "1b", 0.5, 0.5, 0.2513], ["Rh", "1b", 0.5, 0.5, 0.7466]], "relaxed_in": "r²SCAN", "starting_structure": "a calculated one from the Alexandria database"}, "ground_state": {"method": "r²SCAN", "program": "dft", "energy_above_hull_meV_per_atom": 65, "magnetic_order": "none"}, "notes_on_the_results": {"notes": ["The plasma frequency is 2.65 eV in the ab plane and 4.38 along c, with a root mean square of 3.33. On their own k-mesh, these sums have 0.28 states per eV and atom at the Fermi level.", "The resistivity times λ is 35.3 × 10⁻¹⁶ Ω m² in the ab plane and 13.7 along c, with a harmonic mean of 23.2."]}, "run_times": {"this_property": ["r²SCAN single point with band energies, 5 runs (4 atoms, 810 k-points): from 18 s (bands at 126 k-points) to 39 s (bands at 752 k-points) on 4 vCPUs (Intel Xeon), summing to 2.3 min.", "BoltzTraP2, band interpolation and Boltzmann transport, 3 runs (4 atoms): from 9 s (4 bands, 126 irreducible k-points) to 11 s (5 bands, 752 irreducible k-points) on 4 vCPUs (Intel Xeon), summing to 31 s.", "Together these used 11 vCPU-minutes."]}}